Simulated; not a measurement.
{"formula": "Cs3Hg2SnBr9", "space_group": "P-3m1", "property": "electric field gradients and quadrupole couplings", "method": {"name": "r²SCAN+rVV10", "program": "dft", "known_error": "These runs use's own PAW data, which differ from the ground state's."}, "notes": ["The gradients are for atoms at rest. Vzz is the tensor's principal value of largest size. A coupling is the size of eQVzz/h, for the isotope's tabulated quadrupole moment Q (Stone, IAEA, INDC(NDS)-0833, 2021). A site's number counts its element's sites in the structure's order.", "Spin–orbit coupling is left out, which can move the gradients at and beside Hg and Sn. In our tests it moved some heavy elements' by next to nothing, and Bi's in Bi₂Se₃ by over half.", "We haven't compared a gradient at Hg with measurement, so the known error doesn't cover it."], "caution": "Some of these results are doubtful; see the notes after them.", "structure": {"cell": {"a": 7.927, "c": 9.707}, "sites": [["Cs", "1a", 0, 0, 0], ["Cs", "2d", "1/3", "2/3", 0.3278], ["Hg", "2d", "1/3", "2/3", 0.8386], ["Sn", "1b", 0, 0, 0.5], ["Br", "3e", 0.5, 0, 0], ["Br", "6i", 0.1678, 0.8322, 0.6683]], "relaxed_in": "r²SCAN+rVV10", "starting_structure": "a calculated one from the Alexandria database"}, "values": {"sites": {"Cs1": {"Vzz_1e21_V_per_m2": 0.49, "asymmetry": 0.0, "isotope": "133Cs", "quadrupole_coupling_size_MHz": 0.04, "highest_NQR_line_MHz": 0.009}, "Cs2": {"Vzz_1e21_V_per_m2": -0.23, "asymmetry": 0.0, "isotope": "133Cs", "quadrupole_coupling_size_MHz": 0.019, "highest_NQR_line_MHz": 0.004}, "Hg": {"Vzz_1e21_V_per_m2": 0.74, "asymmetry": 0.0, "Vzz_axis": "along c", "isotope": "201Hg", "quadrupole_coupling_size_MHz": 6.9, "highest_NQR_line_MHz": 3.45}, "Sn": {"Vzz_1e21_V_per_m2": null}, "Br1": {"Vzz_1e21_V_per_m2": 36.7, "asymmetry": 0.01, "isotope": "79Br", "quadrupole_coupling_size_MHz": 274, "highest_NQR_line_MHz": 137}, "Br2": {"Vzz_1e21_V_per_m2": 31.6, "asymmetry": 0.0, "isotope": "79Br", "quadrupole_coupling_size_MHz": 236, "highest_NQR_line_MHz": 118}}}, "ground_state": {"method": "r²SCAN+rVV10", "program": "dft", "energy_above_hull_meV_per_atom": 34, "magnetic_order": "none"}, "notes_on_the_results": {"notes": ["In 10²¹ V/m², Vzz comes out as +0.53 (asymmetry 0.00) at Sn. That isn't given as a value, since it changes much with the k-points.", "At Hg, a coarser mesh of k-points changes the gradient by 15%.", "At Cs1, Cs2, Br1 and Br2, a coarser mesh of k-points may change the gradient by up to a quarter, or by 0.04 × 10²¹ V/m² where it is small."]}, "run_times": {"this_property": ["r²SCAN+rVV10 single point with electric field gradients (15 atoms, 448 k-points): 36 s on 4 vCPUs (Intel Xeon).", "r²SCAN+rVV10 single point with electric field gradients on a coarser k-mesh as a check (15 atoms, 240 k-points): 40 s on 4 vCPUs (Intel Xeon).", "Together these used 5.1 vCPU-minutes."]}}